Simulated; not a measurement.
{"formula": "HfTaC", "space_group": "Pnma", "property": "relaxed structure and formation energy", "method": {"name": "r²SCAN", "program": "dft", "known_error": "On alloys and other crystals with few anions or none in our tests, it missed measured formation enthalpies by 0.05 eV per atom and volumes by 1.5% on average. Its competing phases and elements may have used any of our builds. Put on one zero, their energies agreed within 0.13 meV per atom in nine of ten, but about one magnetic run in fifty ended in another state."}, "notes": ["The values with spin–orbit coupling rest on a further run, with no atom moved. All the others leave it out.", "The hull is built from a list of measured and predicted phases of these elements, in the same method. Most of those were relaxed by a learned potential and then loosely by DFT, which in a few left the potential's cell as it was.", "In our tests the cohesive energies of 22 transition metals missed by 0.4 eV per atom on average, and a compound carries its elements' errors in proportion.", "The states at the Fermi level are averaged over about 0.1 eV.", "The formation energy is relative to hcp Hf, bcc Ta and graphite.", "Our list of phases has no other structure of this formula, so none was compared."], "structure": {"cell": {"a": 10.93, "b": 3.221, "c": 5.088}, "sites": [["Hf", "4c", 0.2144, 0.25, 0.2137], ["Ta", "4c", 0.0322, 0.25, 0.7496], ["C", "4c", 0.3805, 0.25, 0.4752]], "relaxed_in": "r²SCAN", "before_relaxation": {"source": "a calculated one from the Alexandria database", "space_group": "Pnma", "cell": {"a": 10.953, "b": 3.235, "c": 5.116}, "sites": [["Hf", "4c", 0.2137, 0.25, 0.2142], ["Ta", "4c", 0.0323, 0.25, 0.75], ["C", "4c", 0.3799, 0.25, 0.4757]]}}, "values": {"formation_energy_eV_per_atom": -0.68, "energy_above_hull_meV_per_atom": 74, "cohesive_energy_eV_per_atom": 7.99, "band_gap_eV": 0.0, "states_at_fermi_level_per_eV_per_atom": 0.46, "unenhanced_sommerfeld_coefficient_mJ_per_K2_per_mol_of_atoms": 1.08, "density_g_per_cm3": 13.77, "volume_Å3_per_atom": 14.93, "magnetic_order": "none", "formation_energy_with_spin_orbit_eV_per_atom": -0.685, "band_gap_with_spin_orbit_eV": 0.0, "states_at_fermi_level_with_spin_orbit_per_eV_per_atom": 0.46, "dimensions_of_bonding": 3, "is_polar": false, "nearest_neighbours_Å": {"Ta–C": 2.17, "Hf–C": 2.25}, "neighbours": {"Hf": "3 C (1 at 2.25 and 2 at 2.27 Å), 6 Ta at 3.09 to 3.38 Å and 6 Hf (4 at 3.11 and 2 at 3.22 Å)", "Ta": "3 C (1 at 2.17 and 2 at 2.20 Å), 6 Ta (2 at 3.09, 2 at 3.10 and 2 at 3.22 Å) and 6 Hf at 3.09 to 3.38 Å", "C": "3 Ta (1 at 2.17 and 2 at 2.20 Å) and 3 Hf (1 at 2.25 and 2 at 2.27 Å) [CTa₃Hf₃ octahedron, angles 87 to 94°]"}, "lowest_mixture_of_other_formulas": [{"formula": "Hf6C5", "space_group": "C2/m", "share_of_atoms": 0.611, "formation_energy_eV_per_atom": -1.04, "structure_is_from": "Alexandria"}, {"formula": "Ta", "space_group": "P-42_1m", "share_of_atoms": 0.222, "formation_energy_eV_per_atom": -0.01, "lies_below_the_elements_reference": true, "structure_is_from": "the Materials Project"}, {"formula": "Ta2C", "space_group": "P-3m1", "share_of_atoms": 0.167, "formation_energy_eV_per_atom": -0.698, "structure_is_from": "the Materials Project"}], "energy_above_that_mixture_meV_per_atom": 74}, "notes_on_the_results": {"notes": ["DFT reaches this structure both by itself and after a learned potential has taken the relaxation's first steps. No distortion of lower symmetry was looked for, except any that an order of spins or orbitals brings, so the crystal may be unstable against one.", "Through its 3 C, Hf shares an edge with 1 Ta, and corners with 6 Hf (Hf–C–Hf 87 to 91°) and 7 Ta. Through its 3 C, Ta shares edges with 1 Hf and 2 Ta, and corners with 7 Hf and 2 Ta (Ta–C–Ta 94°).", "No lower state came from starting with parallel or opposed spins."]}, "run_times": {"relaxation_and_ground_state": ["The learned potential PET-MAD, first guess at the structure, which DFT may not use (12 atoms): 10 s on 4 vCPUs (Intel Xeon).", "r²SCAN single point, 10 runs (12 atoms): from 11 s (60 k-points, spin-polarised) to 1.8 min (462 k-points) on 4 vCPUs, summing to 6.0 min.", "r²SCAN single point, 3 runs (spin-polarised, light settings): from 15 s (12 atoms, 216 k-points) to 18 s (24 atoms, 108 k-points) on 16 vCPUs, summing to 51 s.", "r²SCAN relaxation, 2 runs (12 atoms): 23 s (80 k-points, 5 steps) and 51 s (216 k-points, 7 steps) on 4 vCPUs (Intel Xeon Platinum 8488C).", "r²SCAN single point with band energies (12 atoms, 240 k-points, bands at 246 k-points): 75 s on 4 vCPUs (Intel Xeon Platinum 8488C).", "r²SCAN single point with density of states (12 atoms, 120 k-points, 960-point k-mesh for the density of states): 29 s on 4 vCPUs (Intel Xeon).", "r²SCAN+SOC single point with density of states (12 atoms, 120 k-points, 960-point k-mesh for the density of states): 4 s on one H100 GPU.", "Together these used 50 vCPU-minutes and 4 s of an H100."]}}